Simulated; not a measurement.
{"formula": "Co2NiCu", "space_group": "R-3m", "property": "plasma frequency and Fermi velocity", "method": {"name": "r²SCAN", "program": "The DFT code and BoltzTraP2 26.3.1", "known_error": "In our tests on 28 metals, its plasma frequencies missed the measured ones by 13% in the median and were mostly too high, most of all in the magnets Fe and FeSn, at 1.7 and 2.6 times the measured."}, "notes": ["BoltzTraP2 interpolated the bands from 515 irreducible k-points. The sums over the Fermi surface are at 300 K, without spin–orbit coupling. The plasma frequency is Drude's, unscreened. All electrons are taken to have one mean free path λ, which isn't calculated. Correlations that make electrons heavier are left out.", "These are the figures of the magnetic order that is given, and can change much with that order.", "The remaining notes are on the crystal's structure and ground state.", "r²SCAN puts the magnetic metals Cr, Fe and Co too low in energy beside many of their compounds, so one that has been made can seem unstable, most of all where that element is among its competing phases.", "r²SCAN can give a metal moments that are too large, or that the real one lacks, and can choose the wrong order."], "values": {"plasma_frequency_eV": 7.01, "rms_fermi_velocity_1e5_m_per_s": 4.98, "resistivity_times_mean_free_path_1e-16_ohm_m2": 6.39, "lowest_plasma_frequency_eV": 6.06, "highest_plasma_frequency_eV": 7.44, "resistivity_times_mean_free_path_along_best_axis_1e-16_ohm_m2": 5.37, "resistivity_times_mean_free_path_along_worst_axis_1e-16_ohm_m2": 10.3, "spin_polarisation_of_current_percent": 51}, "structure": {"cell": {"a": 2.464, "c": 24.881}, "sites": [["Co", "6c", 0, 0, 0.2518], ["Ni", "3a", 0, 0, 0], ["Cu", "3b", 0, 0, 0.5]], "relaxed_in": "r²SCAN", "starting_structure": "a calculated one from the Alexandria database"}, "ground_state": {"method": "r²SCAN", "program": "dft", "energy_above_hull_meV_per_atom": 95, "magnetic_order": "ferromagnetic"}, "notes_on_the_results": {"notes": ["The plasma frequency is 7.44 eV in the ab plane and 6.06 along c, with a root mean square of 7.01.", "The resistivity times λ is 5.37 × 10⁻¹⁶ Ω m² in the ab plane and 10.3 along c, with a harmonic mean of 6.39.", "The mean plasma frequency is 6.08 eV for the majority spin and 3.48 eV for the minority spin, which add in squares. In these sums the two spins have 0.14 and 0.69 states per eV and atom, with root-mean-square velocities of 10.6 and 2.71 × 10⁵ m/s. With one relaxation time, the current's spin polarisation is 51%, in favour of the majority spin."]}, "run_times": {"this_property": ["r²SCAN single point with band energies, 3 runs (4 atoms, 5,400 k-points, spin-polarised): from 23 s (bands at 198 k-points) to 44 s (bands at 515 k-points) on 16 vCPUs (Intel Xeon), summing to 95 s.", "BoltzTraP2, band interpolation and Boltzmann transport, 2 runs (4 atoms, 10 bands): 20 s (198 irreducible k-points) and 22 s (515 irreducible k-points) on 4 vCPUs (AMD EPYC).", "Together these used 28 vCPU-minutes."]}}